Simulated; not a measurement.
{"formula": "BaMoO3", "space_group": "Cm", "property": "dielectric response", "method": {"name": "r²SCAN+U (U = 2.7 eV on Mo) finite displacements for the vibrations and the Born charges, by forces and Berry phases, and HSE06 perturbation theory for the electronic permittivity, at 0 K, in its magnetic order", "program": "dft", "known_error": "In our tests of this method on magnetic insulators in which HSE06 gave a value, most of them with a U, the electronic permittivity was typically 5% from the measured one (12 crystals, whose mean errors reached 10%), and the static one typically 7% (15, many measured at room temperature, whose mean errors reached 21%), but no tested crystal had a moment on a 4d or 5d metal."}, "notes": ["Perturbation theory here doesn't take r²SCAN with spin, so the electronic permittivity is HSE06's, on the same structure.", "The indices and the reflectance, at normal incidence, hold well below the gap and above the vibrations, and the polarisability is by Clausius and Mossotti's relation. A single permittivity is a mean over directions, and the single index and the reflectance follow from the mean electronic permittivity. The principal indices are listed lowest first, and the birefringence is their spread.", "Tensors have x along a and y in the plane of a and b, and a Born tensor is that of the atom at its site's listed position, with a row for each direction of the field. An element's sites are numbered in the structure's order.", "The listed frequencies are harmonic, at Γ and transverse, with each degenerate set given once, and a negative one is imaginary. Stability away from Γ wasn't calculated.", "The remaining notes are on the crystal's structure and ground state.", "The gap in r²SCAN+U may be too narrow, but a U on Mo or W can also open a gap in a crystal that is really a metal.", "r²SCAN+U can choose the wrong magnetic order, or give one to a crystal that really has none.", "With a U, an order of the d orbitals can distort a crystal far more than it really does."], "caution": "Some of these results are doubtful; see the notes after them.", "structure": {"cell": {"a": 10.257, "b": 5.889, "c": 8.019, "beta": 115.58}, "sites": [["Ba", "2a", 0, 0, 0], ["Ba", "2a", 0.2111, 0, 0.6348], ["Ba", "2a", 0.429, 0, 0.2773], ["Mo", "2a", 0.592, 0, 0.7829], ["Mo", "2a", 0.7151, 0, 0.1356], ["Mo", "2a", 0.8324, 0, 0.4936], ["O", "2a", 0.4947, 0, 0.9573], ["O", "2a", 0.7038, 0, 0.6361], ["O", "2a", 0.9329, 0, 0.3142], ["O", "4b", 0.1905, 0.2698, 0.3091], ["O", "4b", 0.234, 0.2636, 0.9662], ["O", "4b", 0.4606, 0.2539, 0.6392]], "relaxed_in": "r²SCAN+U (U = 2.7 eV on Mo)", "starting_structure": "a calculated one from the Open Quantum Materials Database"}, "values": {"static_permittivity": null, "electronic_permittivity": 8.1, "ionic_permittivity": null, "refractive_index": 2.85, "principal_refractive_indices": [2.411, 2.865, 3.205], "birefringence": 0.794, "reflectance_below_the_gap": 0.23, "electronic_polarisability_Å3_per_formula_unit": 12.2, "static_permittivity_tensor": null, "electronic_permittivity_tensor": [[5.83, 0, 0.25], [0, 8.21, 0], [0.25, 0, 10.3]], "born_charges_e": [{"site": "Ba1", "mean": 2.93, "tensor": [[3.0, 0, 0.1], [0, 3.06, 0], [0.03, 0, 2.72]]}, {"site": "Ba2", "mean": 3.03, "tensor": [[3.13, 0, -0.03], [0, 3.23, 0], [0.12, 0, 2.74]]}, {"site": "Ba3", "mean": 2.84, "tensor": [[2.95, 0, 0.1], [0, 2.73, 0], [0.03, 0, 2.85]]}, {"site": "Mo1", "mean": 5.47, "tensor": [[4.92, 0, -0.6], [0, 5.86, 0], [-0.57, 0, 5.63]]}, {"site": "Mo2", "mean": 4.29, "tensor": [[2.49, 0, -0.24], [0, 4.28, 0], [-0.74, 0, 6.1]]}, {"site": "Mo3", "mean": 5.43, "tensor": [[3.97, 0, 0.37], [0, 6.29, 0], [0.38, 0, 6.02]]}, {"site": "O1", "mean": -2.72, "tensor": [[-2.64, 0, 0], [0, -2.47, 0], [0.41, 0, -3.07]]}, {"site": "O2", "mean": -2.78, "tensor": [[-4.46, 0, 2.14], [0, -1.37, 0], [1.74, 0, -2.51]]}, {"site": "O3", "mean": -2.44, "tensor": [[-2.62, 0, -0.14], [0, -1.71, 0], [-0.06, 0, -3.0]]}, {"site": "O4", "mean": -2.62, "tensor": [[-1.87, -0.48, -0.31], [-0.27, -2.52, -0.14], [-0.09, 0.12, -3.47]]}, {"site": "O5", "mean": -2.31, "tensor": [[-1.81, 0.53, -0.14], [0, -2.02, -1.15], [0.09, -0.17, -3.08]]}, {"site": "O6", "mean": -3.1, "tensor": [[-1.69, 0.46, -0.39], [2.68, -5.41, 2.5], [-0.68, 1.14, -2.2]]}], "infrared_active_frequencies_cm-1": [-126, 54, 64, 66, 74, 81, 82, 96, 99, 104, 112, 118, 119, 136, 188, 188, 218, 220, 224, 226, 261, 272, 280, 293, 300, 321, 326, 342, 375, 388, 389, 390, 482, 520, 523, 536, 546, 550, 597, 613, 643, 669], "permittivity_that_each_adds": null, "other_optical_frequencies_cm-1": [], "highest_polar_longitudinal_frequency_cm-1": 695}, "ground_state": {"method": "r²SCAN+U", "program": "dft", "energy_above_hull_meV_per_atom": 107, "magnetic_order": "antiferromagnetic"}, "notes_on_the_results": {"notes": ["The static permittivity is too unsure to count as a result. A vibration at Γ is imaginary, at 126i cm⁻¹, so in r²SCAN+U the crystal would distort, unless zero-point motion or heat holds it. The ions' response holds only at a minimum. Moving the atoms along the vibration at 126i cm⁻¹ would lower the space group to P1. From the electrons and the real vibrations alone, the static permittivity would be 37.4 along b, and from 18.9 to 45.5 in the plane of a and c, with a mean of 33.9. That leaves out a polar vibration that came out imaginary or at zero, so a real crystal's value may be far higher for a field along that vibration's dipole.", "The lowest optical vibration's kinetic energy is 80% O and 14% Mo, and the highest one's 98% O.", "By site, the lowest vibration's kinetic energy is 42% O6, 19% O5 and 15% O4.", "Where the gap without exact exchange is narrow or closed, as it is here, HSE06's electronic permittivity can be far off.", "For comparison, the crystal was relaxed again and calculated wholly in PBEsol, with a U of 4.38 eV on Mo. Its volume there is 2.1% smaller. Its gap on the k-mesh is then 0.84 eV. That gives a mean electronic permittivity of 7.52 and no firm static one, with the lowest vibration at 86i cm⁻¹. That relaxation, and any run in PBEsol with phonons or Berry phases, count in this record's times, but not in its values.", "The remaining notes are on the crystal's structure and ground state.", "The crystal's relaxation began in space group R-3m with 15 atoms in the primitive cell, and didn't keep that symmetry.", "The crystal lies 107 meV per atom above another structure of this formula, one built by analogy with a form of SrMoO₃, in space group P4/mmm.", "Another structure of this formula, one from the Materials Project in space group P4/mmm, lies 87 meV per atom below the crystal.", "A U works against bonds between atoms of Mo or W, and favours moments in their place: in our tests with r²SCAN, it removed the pairs of MoO₂'s measured structure, and took the real La₂Mo₂O₇ from 9 to 67 meV per atom above the hull. This crystal has such bonds, so its energy above the hull is probably too high. Here such atoms have moments and lie near enough to bond, so those moments, the structure and any gap may be false."]}, "run_times": {"this_property": ["r²SCAN+U finite-difference Γ-point phonons with their ground state (30 atoms, 60 k-points, spin-polarised): 62 min on 16 vCPUs (Intel Xeon).", "r²SCAN+U single point with Berry-phase polarisation, 55 runs (30 atoms, 196 k-points, spin-polarised): 69 s to 9.9 min each on 16 vCPUs, summing to 3.7 h.", "HSE06 single point (30 atoms, 24 k-points, spin-polarised): 41 min on 16 vCPUs (Intel Xeon).", "HSE06 DFPT permittivity and Born charges with their ground state (30 atoms, 24 k-points, further k-points of its own for the field's response, spin-polarised): 26 min on 32 vCPUs (AMD EPYC).", "PBEsol+U single point, 2 runs (30 atoms, 24 k-points, spin-polarised): 34 to 36 s each on 4 vCPUs (AMD EPYC).", "PBEsol+U single point (30 atoms, 120 k-points, spin-polarised): 58 s on 16 vCPUs (AMD EPYC).", "PBEsol+U search for the lowest filling of the orbitals (30 atoms, 9 k-points, spin-polarised, light settings): 2.5 min on 4 vCPUs (AMD EPYC).", "PBEsol+U relaxation, 2 runs (30 atoms, spin-polarised): 41 s (108 k-points, 2 steps) and 55 s (50 k-points, 9 steps) on 16 vCPUs (AMD EPYC).", "PBEsol+U single point with band energies, 2 runs (30 atoms, 108 k-points, spin-polarised): 46 s (bands at 29 k-points) and 67 s (bands at 87 k-points) on 16 vCPUs (AMD EPYC).", "PBEsol+U DFPT Γ-point phonons, permittivity and Born charges with their ground state (30 atoms, 60 k-points, further k-points of its own for the field's response, spin-polarised): 35 min on 16 vCPUs (Intel Xeon).", "Together these used 112 vCPU-hours."]}}